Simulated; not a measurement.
{"formula": "Na2MgB4N4H20", "space_group": "I4_1/a", "property": "Seebeck coefficient against doping and temperature", "of": {"carriers": "electrons"}, "method": {"name": "Boltzmann equation at a constant relaxation time, on r²SCAN's bands with spin–orbit coupling", "program": "The DFT code and BoltzTraP2 26.3.1", "known_error": "In our only tests with gaps over 1 eV in r²SCAN, on three oxides and TiCoSb, whose gaps reach 2.2 eV, it fell short of all 14 measured coefficients, typically by a third."}, "notes": ["BoltzTraP2 interpolated the bands from 56 k-points that symmetry leaves distinct, and misses further points near the edges by about 1 meV.", "Each mass is that of one parabolic band with as many electrons and the same conductivity or Seebeck coefficient.", "The values without an axis are for grains of all orientations side by side.", "While one sign of carrier conducts, the coefficient depends on how the relaxation time changes with energy, and not on its length. The second set of values has scattering in proportion to the density of states, which in doped crystals missed measurements by more, nearly always falling short, and sometimes had the wrong sign.", "The highest power factor is sought among the dopings of 10¹⁷ to 10²¹ per cm³ that give the coefficient the carriers' own sign, and leave the Fermi level within 0.5 eV of the gap.", "Doping only moves the Fermi level in the static crystal's bands, which is crude at 10²¹ per cm³. Phonon drag and polarons are left out, and whether the crystal can be so doped or so heated isn't calculated.", "The remaining notes are on the crystal's structure and ground state.", "The gap in r²SCAN is typically 20 to 30% too narrow, by our tests."], "values": {"net_doping_per_cm3": [1e+18, 1e+19, 1e+20, 1e+21], "seebeck_coefficient_microvolt_per_K": {"300 K": [-523, -327, -147, -35], "600 K": [-613, -415, -223, -60], "900 K": [-659, -461, -265, -83]}, "seebeck_coefficient_with_scattering_by_density_of_states_microvolt_per_K": {"300 K": [-470, -275, -104, -3], "600 K": [-558, -360, -171, -20], "900 K": [-607, -409, -214, -45]}, "seebeck_coefficient_by_axis_microvolt_per_K": {"a": {"300 K": [-524, -328, -148, -39], "600 K": [-616, -419, -227, -67], "900 K": [-665, -467, -272, -93]}, "c": {"300 K": [-522, -326, -145, -30], "600 K": [-609, -411, -219, -51], "900 K": [-652, -454, -257, -69]}}, "conductivity_over_relaxation_time_1e18_per_ohm_m_s": {"300 K": [0.022, 0.22, 2.1, 16], "600 K": [0.02, 0.2, 1.9, 15], "900 K": [0.018, 0.17, 1.7, 13]}, "conductivity_over_relaxation_time_by_axis_1e18_per_ohm_m_s": {"a": {"300 K": [0.017, 0.17, 1.7, 13], "600 K": [0.016, 0.16, 1.5, 12], "900 K": [0.014, 0.14, 1.4, 11]}, "c": {"300 K": [0.032, 0.32, 3.1, 22], "600 K": [0.029, 0.29, 2.8, 19], "900 K": [0.024, 0.24, 2.4, 16]}}, "fermi_level_above_the_conduction_band_bottom_eV": {"300 K": [-0.09, -0.03, 0.05, 0.25], "600 K": [-0.24, -0.12, 0.01, 0.23], "900 K": [-0.42, -0.24, -0.05, 0.21]}, "conductivity_mass_in_electron_masses": {"300 K": [1.3, 1.3, 1.3, 1.7], "600 K": [1.4, 1.4, 1.4, 1.9], "900 K": [1.6, 1.6, 1.7, 2.2]}, "seebeck_mass_in_electron_masses": {"300 K": [1.3, 1.3, 1.3, 1.2], "600 K": [1.3, 1.3, 1.3, 1.0], "900 K": [1.2, 1.2, 1.2, 0.97]}, "highest_power_factor_over_relaxation_time_1e10_W_per_m_K2_s": {"300 K": 4.6, "600 K": 11, "900 K": 15}, "doping_at_that_power_factor_per_cm3": {"300 K": 1e+20, "600 K": 2e+20, "900 K": 3e+20}, "seebeck_coefficient_at_that_power_factor_microvolt_per_K": {"300 K": -136, "600 K": -156, "900 K": -174}, "gap_of_these_bands_eV": 5.6}, "structure": {"origin_choice": 2, "cell": {"a": 9.368, "c": 12.299}, "sites": [["Na", "8c", 0, 0, 0], ["Mg", "4b", 0, 0.25, 0.625], ["B", "16f", 0.0444, 0.0049, 0.2288], ["N", "16f", 0.1302, 0.3769, 0.7221], ["H", "16f", -0.0115, 0.4081, 0.2992], ["H", "16f", 0.0675, 0.0831, 0.4646], ["H", "16f", 0.0653, 0.0417, 0.8122], ["H", "16f", 0.1126, 0.0684, 0.158], ["H", "16f", 0.1612, 0.0302, 0.5667]], "relaxed_in": "r²SCAN", "starting_structure": "a measured one from the Crystallography Open Database"}, "ground_state": {"method": "r²SCAN", "program": "dft", "energy_above_hull_meV_per_atom": 37, "magnetic_order": "none"}, "notes_on_the_results": {"notes": ["The bands have a gap of 5.60 eV, against a gap of 5.60 eV without spin–orbit coupling.", "Within 0.3 eV of their bottom, the conduction bands have minima at Γ (one valley)."]}, "run_times": {"this_property": ["r²SCAN+SOC single point with band energies, 3 runs (62 atoms, 16 k-points): from 17 s (bands at 14 k-points) to 38 s (bands at 71 k-points) on 16 vCPUs, summing to 72 s.", "BoltzTraP2, band interpolation and Boltzmann transport (62 atoms, 17 bands, 56 irreducible k-points): 4 s on 4 vCPUs (AMD EPYC).", "BoltzTraP2, band interpolation and search for valleys (62 atoms, 17 bands, 56 irreducible k-points): 2 s on 4 vCPUs (AMD EPYC).", "Together these used 20 vCPU-minutes."]}}